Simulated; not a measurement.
{"formula": "K2Ho2US6", "space_group": "C2/m", "property": "band gap", "method": {"name": "HSE06, without phonons or spin–orbit coupling", "program": "Our DFT code (and our DFT code for the ground state's spin–orbit coupling)", "known_error": "We have no test on such magnets, and in our tests on four magnetic dioxides of actinides HSE06 missed the measured gap by 0.3 eV on average."}, "notes": ["Whether the gap is direct is judged in the zone of the magnetic cell, which is twice as large as the crystal's primitive cell and folds its bands.", "Real 4f levels can lie within the gap, and absorb light below it.", "Spin–orbit coupling, which is left out, splits a partly filled f shell, and may change this gap markedly.", "The remaining notes are on the crystal's structure and ground state.", "Ho is calculated as trivalent, with its 4f electrons held in the core, so their moment and levels are left out. Its PAW file is pslibrary's, regenerated with an added f projector that was set by agreement with VASP.", "A partly filled 5f shell has several states in r²SCAN, and a calculation can end in one that is up to 0.1 eV per atom above the lowest, with another gap and another ranking of the magnetic orders.", "The ground state's moments on uranium are the spins alone, without the orbital moments that spin–orbit coupling brings. The real moments on uranium, and their order, may be quite different, or they may vanish.", "r²SCAN puts the filled 5f levels of uranium too high and the empty ones too low, so the real gap may be much wider than r²SCAN's.", "r²SCAN+rVV10 can choose the wrong magnetic order, or give one to a crystal that really has none."], "caution": "The crystal's structure or ground state is in some doubt; see the notes after the results.", "values": {"band_gap_eV": 2.83, "gap_type": "direct", "least_direct_gap_eV": 2.83, "band_gap_with_spin_orbit_eV": null}, "structure": {"cell": {"a": 6.894, "b": 11.981, "c": 7.726, "beta": 107.49}, "sites": [["K", "4g", 0, 0.168, 0], ["Ho", "4h", 0, 0.3335, 0.5], ["U", "2c", 0, 0, 0.5], ["S", "4i", 0.2638, 0, 0.3019], ["S", "8j", 0.2315, 0.1672, 0.6983]], "relaxed_in": "r²SCAN+rVV10", "starting_structure": "a calculated one from the Alexandria database"}, "ground_state": {"method": "r²SCAN+rVV10", "program": "Our DFT code, and our DFT code for spin–orbit coupling", "energy_above_hull_meV_per_atom": 19, "band_gap_eV": 0.97, "band_gap_with_spin_orbit_eV": 0.86, "magnetic_order_without_4f_moments": "antiferromagnetic", "kind_of_order_is_decided_in_this_method": false}, "notes_on_the_results": {"notes": ["HSE06 with spin–orbit coupling isn't set up here for magnets. The change that the coupling makes in r²SCAN+rVV10 would leave a gap of 2.72 eV, but what it does to this partly filled shell there needn't hold in HSE06.", "The remaining notes are on the crystal's structure and ground state.", "The magnetic order is undecided, since the lowest states are too close to rank with confidence.", "The gap depends on the order: in r²SCAN+rVV10 and on the same k-points, another state, with a net moment of 2.0 μB per formula unit, has a gap that is 0.13 eV narrower.", "In its magnetic order, a distortion strains the crystal by up to 0.3%, which is averaged out in the structure that is given.", "The earlier builds can't add it with PAW files that hold 4f electrons in the core. The runs started from the ground state's moments, but not from its filling of the f orbitals, and may have ended in another. The two runs' gaps are 0.91 eV with the coupling and 1.02 eV without it, and the gap that is given adds that change to the ground state's own. The run with the coupling was started afresh, and also from the state without it. The starts ended within 0.1 meV per atom of each other, and the first is given. The spins' common axis was held where it started, and another may be lower in energy."]}, "run_times": {"this_property": ["Our DFT code, HSE06 single point with band energies, 2 runs (22 atoms, 18 k-points, bands at 8 k-points, spin-polarised): 11 to 19 min each on 32 vCPUs (AMD EPYC).", "Our DFT code, PBEsol+U single point, 2 runs (22 atoms, 6 k-points, spin-polarised): 10 to 66 s each on 4 vCPUs (AMD EPYC).", "Our DFT code, PBEsol+U single point (22 atoms, 6 k-points, spin-polarised): 55 s on 16 vCPUs (AMD EPYC).", "Our DFT code, PBEsol+U search for the lowest filling of the orbitals (22 atoms, 6 k-points, spin-polarised, light settings): 2.1 min on 4 vCPUs (AMD EPYC).", "Together these used 16 vCPU-hours."]}}